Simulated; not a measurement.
{"formula": "BaLaAuSeS2", "space_group": "Cmcm", "property": "point defect", "of": {"defect": "Mg on La's site"}, "method": {"name": "r²SCAN+rVV10 supercell at one k-point, searched from several starting structures in PBEsol, corrected for its size, and set against HSE06's band edges", "program": "VASP 6.6.1, with our DFT code for the band edges and the permittivity, and pydefect 0.10.1 for the correction", "known_error": "Twenty-four acceptors' levels were 0.26 eV from measured ones on average, and mostly too deep, and localised holes were up to 0.8 eV too deep; formation energies were 0.5 eV off for Schottky and Frenkel pairs, nearly all in halides, and a like calculation of neutral oxygen vacancies was 0.8 eV off."}, "notes": ["Charges from +1 to −1 were calculated, in a supercell of 60 atoms whose images lie 10.9 Å apart. There, at one mean-value k-point, away from Γ, VASP relaxed ten defect structures with PBEsol, and then, with r²SCAN+rVV10, the best at each charge that the defect held. A relaxation stops, often at its first step in the second functional, once it is predicted to gain under 4 meV more in the first or 8 meV in the second, and that gain is counted. One that runs out of steps may have up to 50 meV left. The size correction (after Kumagai and Oba) uses a static permittivity of 12.2 to 19.1 by axis.", "The remaining notes are on the crystal's structure and ground state.", "The gap in r²SCAN+rVV10 is typically 20 to 30% too narrow, by our tests."], "caution": "Some of these results are doubtful; see the notes after them.", "values": {"host_band_gap_eV": 2.43, "stable_charges": [1, 0, -1], "transition_levels": [{"charges": "+1/0", "above_valence_band_eV": 0.26, "below_conduction_band_eV": 2.17}, {"charges": "0/-1", "above_valence_band_eV": 0.28, "below_conduction_band_eV": 2.15}], "formation_energy_with_fermi_level_at_valence_band_top_eV": {"+1": 1.33, "0": 1.59, "-1": 1.87}, "formation_energy_with_fermi_level_in_mid_gap_eV": 0.66, "growth_for_these_energies": {"favours_the_defect": "most", "chemical_potentials_from_elements_at_0_K_eV": {"Mg": -3.02, "La": -5.8}, "in_equilibrium_with": ["the phases into which the crystal would decompose, in its place", "elemental Au", "solid BaSe from the Materials Project", "solid LaS₂ from the Materials Project", "solid MgS from the Materials Project", "solid BaAu₂S₂", "solid LaSeS from the Materials Project"]}, "unpaired_electrons": {"+1": 0, "0": 1, "-1": 0}}, "structure": {"cell": {"a": 4.231, "b": 13.939, "c": 10.941}, "sites": [["Ba", "4c", 0, 0.2414, 0.25], ["La", "4a", 0, 0, 0], ["Au", "4c", 0, 0.5334, 0.25], ["Se", "4c", 0, 0.9139, 0.25], ["S", "8f", 0, 0.3636, 0.5637]], "relaxed_in": "r²SCAN+rVV10", "starting_structure": "a calculated one from the Open Quantum Materials Database"}, "ground_state": {"method": "r²SCAN+rVV10", "program": "our DFT code", "energy_above_hull_meV_per_atom": 44, "magnetic_order": "none"}, "notes_on_the_results": {"notes": ["Aligned by the mean electrostatic potential, HSE06's valence-band top lies 0.32 eV below r²SCAN+rVV10's, and its conduction-band bottom 0.15 eV above r²SCAN+rVV10's, whose gap is 1.95 eV with the supercell's settings. These values leave out spin–orbit coupling, which narrows the ground state's gap by 0.02 eV. Unless it is said below, a deep level stays put while those edges move, so its depth changes by that edge's shift.", "At the level (0/−1) the hole is localised on and around one Au (one with 2 S and 2 Se neighbours), though it is at the point of spreading. Its energy is taken from the orbital that it empties, in the distorted cell with that orbital filled, since r²SCAN would spread it out, and moves with the valence-band top from r²SCAN to HSE06. In our tests holes that spread this far over their neighbours came out 0.2 to 0.3 eV too deep in a cell of the usual size. So this acceptor may really be shallow.", "At a charge of −1, it has 4 S at 2.76 to 2.81 Å, 2 Se at 2.79 Å and 4 Au at 3.61 to 3.64 Å, where La had 4 S at 2.93 Å, 2 Se at 2.99 Å and 4 Au at 3.49 Å. At a charge of +1, it has 4 S at 2.48 to 2.69 Å, 2 Se at 2.90 Å and 2 Au at 3.26 Å, where La had 4 S at 2.93 Å, 2 Se at 2.99 Å and 4 Au at 3.49 Å (of which 2 Au are now 3.91 Å away), and lies 0.6 Å off the site, and 2 S atoms have moved 1.0 Å towards the defect's site, and two S have formed a bond of 2.15 Å. At a charge of 0 the defect has the localised hole. 26% of its orbital is on one Au, with 17% on one Se and 14% on one S nearby. The Au's 2 bonds to S, of 2.47 to 2.53 Å, shorten by between 0.02 and 0.07 Å, and its 2 bonds to Se, of 2.65 to 2.72 Å, change by between −0.13 and +0.04 Å.", "These energies put the crystal 44 meV per atom above its competing phases of other formulas, so it is taken as level with them, which narrows the chemical potentials' range or fixes them.", "The following capture's numbers are only for information, and aren't settled, since the carrier is loosely trapped, and in GaN such a one's emission came out 0.8 eV too low. At a charge of 0 the defect can capture an electron from the conduction-band bottom, which frees 2.15 eV. The atoms then move, by 3.5 amu^½ Å in mass-weighted distance, and give 0.37 eV to phonons, so the emission peaks at 1.78 eV. Of that relaxation, 0.15 eV is the correction for the cell's size, mostly for the ions' polarisation beyond it. The motion and its forces are only those within the cell. By the forces that set off that motion, the phonons' mean energy is 21 meV, and so the Huang–Rhys factor is 17. That makes the band 0.21 eV wide at half its height in the cold, and 0.33 eV at 300 K. The two states' parabolas cross 2.2 eV up, which is the classical barrier to capture without light. Any error in HSE06's gap passes into these energies.", "Much of the conduction-band bottom lies on La, whose 4f levels r²SCAN+rVV10 misplaces, so the defect's levels are less sure than usual.", "With the Fermi level less than 0.56 eV below the conduction-band bottom its energy is below zero, so it would form until it had pushed the Fermi level back.", "The charge 0 is stable by only 0.01 eV, which is within this method's error, so it may not be stable at all. This Mg has no valence electron left to give once the defect's charge is −1, so at +1 the further holes are on the host's atoms. Only the nearest neighbours are listed, so longer bonds may be left out. HSE06 often makes so wide a gap too narrow, by a few tenths of an eV or, in the widest, by over 2 eV, so levels may lie further from one edge or both than is given, and one just inside the true gap may be missed. The edges' error also passes into the formation energies of charged states, and of those with a shallow or localised carrier."]}, "run_times": {"this_property": ["Our DFT code, r²SCAN single point, 2 runs (12 atoms): 14 s (48 k-points) and 22 s (144 k-points) on 4 vCPUs (AMD EPYC).", "Our DFT code, r²SCAN single point with band energies (12 atoms, 48 k-points, bands at 52 k-points): 9 s on 16 vCPUs (AMD EPYC).", "Our DFT code, r²SCAN single point with band energies, 2 runs (12 atoms, 48 k-points, bands at 8 k-points): 10 to 19 s each on 4 vCPUs (AMD EPYC).", "Our DFT code, HSE06 single point with band energies (12 atoms, 48 k-points, bands at 2 k-points): 3.4 min on 16 vCPUs (AMD EPYC).", "Our DFT code, r²SCAN single point with band energies (12 atoms, 81 k-points, bands at 4 k-points): 12 s on 4 vCPUs (AMD EPYC).", "Our DFT code, r²SCAN DFPT Γ-point phonons, permittivity and Born charges with their ground state (12 atoms, 81 k-points, further k-points of its own for the field's response): 57 s on 16 vCPUs (AMD EPYC).", "pydefect, finite-size charge corrections, 17 runs: 2 to 4 s each on 4 vCPUs, summing to 46 s.", "Its runs, timed or not, include those on the perfect crystal, and any on an element, but not those behind its hull of competing phases."]}}